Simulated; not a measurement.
{"step": "MoCp(CO)2(NO)* + O* → Mo(cyclo[CCHCHCHCH])(CO)2(NO)* + OH*", "covered_by": "O*, 18 in the cell, or 10.8 a nm²", "abbreviations": {"Cp": "cyclopentadienyl, C5H5"}, "face": "Mo(321)", "about": "Part of a network of reactions for the thermal atomic layer deposition of Mo on itself. The slab was cut from the crystal at rev-vdW-DF2's lattice (a = 3.149 Å), and is 8.2 Å thick, with its lowest 45% of atoms held. It has narrow (110) terraces, between close-packed steps. In rev-vdW-DF2's tests of this slab with Cl, CO and an adatom, a finer k-mesh than the energies' moved an energy of adsorption by up to 0.02 eV (0.9%), a wider cell (where the site was the same) by 0.010 eV (0.5%), and more held layers by 0.007 eV (0.4%), where the percentages are of those energies' mean size.", "method": "Plane-wave PAW DFT in our DFT code. rev-vdW-DF2 made the structures and vibrations, from starts that learned potentials proposed, and r²SCAN+rVV10, optB88-vdW and RPBE are single points on those structures. optB88-vdW is close kin to rev-vdW-DF2, so their agreement shows little. RPBE has no dispersion, so it binds large fragments too weakly, to the slab and to each other. A star marks what is adsorbed. Energies are electronic, with no zero-point energy unless they say so. PET-MAD ran with D3 dispersion. The slab is Mo99, with its lowest 45 atoms held, in a cell of 1.67 nm² by 25 Å, with a dipole correction. Its k-mesh is 2×2 shifted for structures and 2×2 shifted for energies, which are extrapolated from a Gaussian smearing of 0.2 eV. Each energy had a search for lower electronic states. rev-vdW-DF2's also tested for a magnet, and the other methods have spin only where it found one. In a bond or a structure the slab's atoms are marked (s) and the layer's (l), and z is from the slab's highest atom under the layer alone. Atoms count as bonded within 1.22 times the sum of their covalent radii plus 0.1 Å, and hollows of different stacking aren't told apart. Wavenumbers are with the slab held still, so by the reduced mass the stretch of a bond to one of its atoms is too low, by up to about half where that atom is much the lighter. The layer is held still too, so the stretch of a heavy atom's bond to one of its light atoms can be several times too low. The layer's copies are spectators, and whatever the equation names is added to them. Every structure has that same count, which stay whole on the slab but are arranged anew, and its energy is taken against the layer alone, as its own search arranged it, which needn't be the lowest way. What is added can squeeze the spectators into the rest of a small cell, which can cost more than on a wide face at this coverage. Only a metal atom that is added, bare or in a complex, may bond to spectators, and not if one of its ligands is their like. Any other bond to one counts as another species, and so as another step. Whether such a layer would form, or last at a process's temperature, isn't tested here. Each reactant and product is at its lowest found, in a cell of its own with the whole layer. But MoCp(CO)2(NO)* was sought by landing the free molecule, so a lower form may lie behind a barrier. A path may pass through such a form, and the values still count from the given one.", "the_layer_alone_in_rev-vdW-DF2": {"copies_by_their_bonds": {"O to 3 Mo": 18}}, "search": "The learned potential PET-MAD began 18 scans and 40 guesses with the bonds half made, tried tops in 64 further arrangements of the spectators, and refined the lowest. DFT tried 1 of its lowest paths, and a lower one may exist. Moves between sites, of the spectators too, are taken to be faster than the step.", "known_errors": ["Against 15 barriers of small molecules on Ru, Rh, Ir and NiAl, derived from measurements (three are those of functionals that match molecular beams, one of them RPBE), the mean absolute error was 0.41 eV (46% of the mean size) in rev-vdW-DF2, 0.50 (55%) in r²SCAN+rVV10, 0.35 (39%) in optB88-vdW and 0.16 (18%) in RPBE. On average rev-vdW-DF2 put the 7 from the gas 0.56 eV (77%) too low, the 5 splittings on the surface 0.29 eV (31%) too low and the 3 recombinations 0.28 eV (22%) too high. In rev-vdW-DF2, 29 differences between them of over 0.2 eV (0.87 on average) were 58% off, and 86% had the right sign. So rev-vdW-DF2 missed our pass mark (0.2 eV and 25%, with differences under 50% off and 85% right in sign). RPBE met it. Trends between faces are barely tested. No measured case had a halogen, a precursor or a large ligand, or was on Mo or a silicide.", "In all 26 whole reactions that were checked against tabulated enthalpies (of metal halides, carbonyls and RuO₄), all four methods put the way from the gaseous precursor to the film too far uphill, by a mean 1.6 to 1.9 eV a molecule (47% to 57% of the mean size). Their spread doesn't show this error, and how it's shared among the steps is unknown.", "That check is of clean faces. Among spectators only two values were checked, water's binding among O on Ru and CO's barrier to burning among O on Rh (with 0.44 of a layer, against the measured 0.5), and the mean absolute error was 0.18 eV (20% of the mean size) in rev-vdW-DF2, 0.33 (37%) in r²SCAN+rVV10, 0.18 (21%) in optB88-vdW and 0.27 (30%) in RPBE. These are too few for a pass.", "A lower arrangement may exist. A fragment that is no step's reactant has seldom had such a start.", "Of 161 random states and tops on covered faces, a search twice as long from another seed found one lower by over 0.1 eV for 29 (18%), by 1.12 eV at most, and only a higher one for 25. It found one for 1 of the 2 that had none.", "In 14 random cases with no spin in the narrower cells, VASP's r²SCAN+rVV10 gave the saddles' heights over their two ends within 0.008 eV of this program's on average (1.0% of their mean size), and 0.04 eV at worst."], "outcome": "The top is a saddle that was converged on DFT's forces, with a negative curvature along its mode. DFT relaxations from its two sides gave the structures before and after it. Those could stop at 0.05 eV/Å, so either may be a shelf and no true minimum.", "top_above_the_reactants_eV": {"covered": {"rev-vdW-DF2": 2.75, "r²SCAN+rVV10": 2.96, "optB88-vdW": 2.85, "RPBE": 2.64, "range": "0.32 eV, 11% of their mean size (0.21 eV without RPBE)"}, "clean": {"rev-vdW-DF2": 2.01, "r²SCAN+rVV10": 2.11, "optB88-vdW": 2.12, "RPBE": 2.12}}, "rise_of_the_top_from_the_clean_face_eV": {"rev-vdW-DF2": 4.56, "r²SCAN+rVV10": 4.95, "optB88-vdW": 4.4, "RPBE": 4.64, "range": "0.55 eV, 12% of their mean size (0.55 eV without RPBE)", "signs": "agree"}, "rates": {"about": "By transition-state theory, at kT/h over the highest in free energy of the top and the two sides, with no tunnelling, diffusion or count of equivalent paths. Where two fragments meet, a constant is per site, and is to be multiplied by both coverages. The adsorbate's atoms vibrate harmonically on a rigid slab, with imaginary modes and those under 50 cm⁻¹ raised to that, which understates the entropy of what is loosely bound. They leave out the layer's own vibrations and the entropy of its arrangements. The products apart have no energy here, so no rise to them is counted.", "°C": [200, 300, 400], "forward": {"rev-vdW-DF2_zero_point_change_to_the_top_eV": -0.19, "rev-vdW-DF2_prefactor_over_the_top_at_300_°C_per_s": "4.6e+12", "log10_rate_constant_per_s": {"rev-vdW-DF2": [-14.7, -9.8, -6.4], "r²SCAN+rVV10": [-16.9, -11.7, -8.0], "optB88-vdW": [-15.7, -10.7, -7.2], "RPBE": [-13.5, -8.9, -5.6], "range": [3.4, 2.8, 2.4], "range_without_RPBE": [2.2, 1.9, 1.6]}}}, "in_rev-vdW-DF2": {"apart": {"MoCp(CO)2(NO)*": "Mo to 5 Mo; C to 2 Mo; O to 2 Mo; C to 4 Mo; O to 3 Mo; N to 3 Mo; O to 1 Mo", "O*": "O to 3 Mo"}, "along_the_path": {"before": {"eV_against_the_top_on_the_structures_mesh": -2.23, "parting_C2–H3_Å": 1.09, "forming_H3–O18_Å": 4.05, "bonded": "Mo to 5 Mo; C to 2 Mo; O to 2 Mo; C to 4 Mo; O to 3 Mo (×2); N to 3 Mo; O to 1 Mo"}, "top": {"eV_against_the_top_on_the_structures_mesh": 0.0, "parting_C2–H3_Å": 1.61, "forming_H3–O18_Å": 1.22, "bonded": "Mo to 5 Mo; C to 1 Mo; H to 1 Mo; C to 2 Mo; O to 2 Mo; C to 4 Mo; O to 3 Mo (×2); N to 2 Mo; O to 1 Mo"}, "after": {"eV_against_the_top_on_the_structures_mesh": -0.93, "parting_C2–H3_Å": 3.5, "forming_H3–O18_Å": 0.98, "bonded": "Mo to 5 Mo; C to 1 Mo; C to 2 Mo; O to 2 Mo; C to 4 Mo; O to 3 Mo (×2); N to 3 Mo; O to 1 Mo"}}, "at_the_top": {"bonds_to_the_slab_Å": {"Mo1–Mo(s)": [2.93, 2.96, 3.0, 3.15, 3.19], "C2–Mo(s)": [2.34], "H3–Mo(s)": [2.04], "C12–Mo(s)": [2.07, 2.22], "O13–Mo(s)": [2.16, 2.17], "C14–Mo(s)": [2.16, 2.19, 2.38, 2.4], "O15–Mo(s)": [2.13, 2.31, 2.51], "N16–Mo(s)": [2.09, 2.15], "O17–Mo(s)": [2.07], "O18–Mo(s)": [2.08, 2.12, 2.18]}, "own_bonds_Å": {"Mo1–C2": 2.4, "Mo1–C4": 2.36, "C2–C4": 1.45, "Mo1–C6": 2.35, "C4–C6": 1.43, "Mo1–C8": 2.38, "C6–C8": 1.43, "Mo1–C10": 2.41, "C2–C10": 1.45, "C8–C10": 1.42, "Mo1–C12": 2.11, "C12–O13": 1.39, "Mo1–C14": 2.06, "C14–O15": 1.43, "Mo1–N16": 2.04, "N16–O17": 1.35, "H3–O18": 1.22}, "bader_charge_e": -3.76, "bader_charges_e": {"Mo1": 1.37, "C2": -0.43, "C4": -0.11, "C6": -0.13, "C8": -0.12, "C10": -0.13, "C12": -0.27, "O13": -1.0, "C14": -0.5, "O15": -1.01, "N16": -0.63, "O17": -0.6, "O18": -1.07}, "work_function_eV": {"the_layer_alone": 5.27, "with_it": 5.43}, "wavenumbers_cm-1": "1463i 96 108 146 149 162 197 212 252 253 300 316 318 353 357 370 376 395 411 418 424 445 460 495 519 560 581 596 608 653 809 820 823 850 873 909 916 921 984 1003 1013 1050 1054 1098 1189 1279 1324 1376 1396 1461 3116 3133 3142 3150", "to_the_nearest_spectators_Å": ["C12–O(l) 2.51", "O17–O(l) 2.57", "N16–O(l) 2.67"], "structure_Å": "Mo1 0.00 0.00 1.19; C2 0.09 -2.18 2.17; H3 0.50 -3.63 1.61; C4 -1.06 -1.47 2.70; H5 -2.10 -1.74 2.52; C6 -0.64 -0.32 3.42; H7 -1.28 0.41 3.91; C8 0.79 -0.30 3.41; H9 1.44 0.44 3.88; C10 1.22 -1.44 2.68; H11 2.27 -1.73 2.55; C12 1.91 0.49 0.45; O13 3.01 0.20 1.24; C14 -1.33 -1.00 -0.02; O15 -2.58 -1.64 0.24; N16 -0.76 1.87 0.88; O17 -1.41 2.79 1.63; O18 0.92 -4.39 0.74; Mo(s) 0.19 -0.42 -1.78; Mo(s) -1.80 1.17 -0.86; Mo(s) 0.45 2.55 -0.68; Mo(s) 2.50 -1.42 -0.11; Mo(s) 0.14 -2.62 -0.13; Mo(s) 2.54 1.04 -1.61; Mo(s) 4.77 0.12 -0.01; Mo(s) -2.18 -1.78 -1.84; Mo(s) -4.23 -0.10 -0.87; Mo(s) -2.25 -3.90 -0.02; Mo(s) -1.77 4.30 0.26; Mo(s) 2.32 -4.25 -0.78; Mo(s) -0.03 -5.57 -0.82; O(l) 3.74 2.05 -0.26; O(l) -0.82 5.29 1.51; O(l) -3.28 1.07 0.52"}}, "notes": ["Some of the clean face's values are from a cell of another width."], "doubts": ["Some of these results are doubtful; see the notes after them."], "notes_on_the_results": {"doubts": ["On PET-MAD 11 of 64 starts of MoCp(CO)2(NO)* on the clean face broke up, so it may split as it lands. Its state is only the lowest that stayed whole."]}, "run_times": ["a search for a fragment's layers with the learned potential PET-MAD (139 atoms): 3,742 s on 16 vCPUs (AMD EPYC).", "anneals by molecular dynamics, and relaxations with a learned potential, and not DFT (117 atoms): 138 s on one shared H100.", "relaxations with a learned potential, and not DFT (117 atoms): 1 s on one shared H100.", "rev-vdW-DF2 relaxation of a slab in our DFT code, 4 runs (117 atoms): 170 to 453 s each on 16 vCPUs (AMD EPYC, Intel Xeon).", "rev-vdW-DF2 single point on a slab in our DFT code, with a search for lower electronic states, 3 runs (117 to 135 atoms): 55 to 1,233 s each on 16 vCPUs (AMD EPYC, Intel Xeon).", "a search for a fragment's poses with the learned potential PET-MAD (116 atoms): 891 s on 16 vCPUs (AMD EPYC).", "a search for a step's saddles with the learned potential PET-MAD, 2 runs (117 to 135 atoms): 1,347 to 2,169 s each on 16 vCPUs (AMD EPYC, Intel Xeon).", "a search for a fragment's poses among spectators with the learned potential PET-MAD (134 atoms): 1,394 s on 16 vCPUs (AMD EPYC).", "rev-vdW-DF2 search for a saddle and its ends in our DFT code, with the learned potential PET-MAD choosing the steps (135 atoms): 1,957 s on 16 vCPUs (AMD EPYC).", "r²SCAN+rVV10 single point on a slab in our DFT code, with a search for lower electronic states, 2 runs (117 to 135 atoms): 299 to 354 s each on 16 vCPUs (AMD EPYC).", "optB88-vdW single point on a slab in our DFT code, with a search for lower electronic states, 2 runs (117 to 135 atoms): 70 to 157 s each on 16 vCPUs (AMD EPYC, Intel Xeon).", "RPBE single point on a slab in our DFT code, with a search for lower electronic states, 2 runs (117 to 135 atoms): 63 to 73 s each on 16 vCPUs (AMD EPYC, Intel Xeon).", "rev-vdW-DF2 force constants of an adsorbate by finite differences in our DFT code, 3 runs (135 atoms): 1,755 to 1,819 s each on 16 vCPUs (AMD EPYC, Intel Xeon)."]}